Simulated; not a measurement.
{"formula": "CuSO4", "space_group": "Pnma", "property": "the electronic and static permittivities, Born charges and optical vibrations at Γ", "method": {"name": "the dielectric response, starting from the crystal as relaxed in r²SCAN+U (U = 3 eV on Cu)", "program": "our DFT code", "run_in": "r²SCAN+U, with HSE06's ε∞", "as_run": ["Our DFT code calculated the vibrations at Γ and the Born charges in r²SCAN+U, from the forces and the Berry phases with atoms moved, for the relaxed crystal, in its magnetic order. Perturbation theory here doesn't take that functional with spin, so the electronic permittivity is HSE06's, on the same structure. In our tests HSE06's electronic permittivity was 5% below the measured one in MnO, and 7 to 25% below PBEsol+U's in four oxides."], "by_quantity": ["birefringence: HSE06, on the structure from r²SCAN+U, of the electrons alone, at long wavelengths; in size", "electronic permittivity: HSE06, on the structure from r²SCAN+U", "refractive index: HSE06, on the structure from r²SCAN+U, of the electrons alone, at long wavelengths"], "in_general": "Perturbation theory gives the electronic permittivity and, except in most magnets, the Born charges. Where it can't take the ground state's functional, another stands in. Harmonic vibrations give the ions' part. Against measurements, r²SCAN's electronic permittivity was typically 5% off (HSE06's 2%), at worst 31% high or 66% low, and the top frequency 3%. Across 120 crystals, r²SCAN's static permittivity was typically 4% off below 20, and 21% above. Our DFT code gives the electrons' response and force constants. A repeat uses VASP. Our own scripts take slopes where runs give only forces or Berry phases, impose symmetry and sum rules, find the modes, and apply Gonze and Lee's formulas."}, "notes": ["Our DFT code calculated the vibrations at Γ and the Born charges in r²SCAN+U, from the forces and the Berry phases with atoms moved, for the relaxed crystal, in its magnetic order. Perturbation theory here doesn't take that functional with spin, so the electronic permittivity is HSE06's, on the same structure. In our tests HSE06's electronic permittivity was 5% below the measured one in MnO, and 7 to 25% below PBEsol+U's in four oxides."], "structure": {"cell": {"a": 8.424, "b": 6.659, "c": 4.842}, "sites": [["Cu", "4a", 0, 0, 0], ["S", "4c", 0.1827, 0.25, 0.4514], ["O", "4c", 0.1314, 0.25, 0.7388], ["O", "4c", 0.3633, 0.25, 0.4334], ["O", "8d", 0.1306, 0.0651, 0.3118]], "relaxed_in": "r²SCAN+U (U = 3 eV on Cu)", "starting_structure": "a measured one from the Crystallography Open Database"}, "values": {"electronic_permittivity": "3.01 (in HSE06, on the structure from r²SCAN+U)", "static_permittivity": 7.4, "refractive_index": "1.734 (in HSE06, on the structure from r²SCAN+U)", "birefringence": "0.02 (in HSE06, on the structure from r²SCAN+U)", "lowest_optical_vibration_at_Γ_in_cm⁻¹": "73 (in r²SCAN+U)", "highest_vibration_at_Γ_without_the_longitudinal_shift_in_cm⁻¹": "1183 (in r²SCAN+U)", "highest_vibration_at_Γ_with_the_longitudinal_shift_in_cm⁻¹": 1287}, "notes_on_the_results": {"notes": ["Electronic permittivity ε∞, with the ions held: 3.04 along a, 3.02 along b and 2.97 along c, with a mean of 3.01. Well below the gap and above the vibrations, the mean gives a refractive index of 1.734, and the birefringence is 0.020.", "Born charges in e, as means over directions: Cu +2.37 (principal values +2.05, +2.42 and +2.65), S +4.11 (principal values +3.78, +3.98 and +4.56), O1 −1.58 (principal values −2.62, −1.18 and −0.94), O2 −1.73 (principal values −2.97, −1.39 and −0.83), O3 −1.58 (principal values −2.92, −0.95 and −0.88).", "Static permittivity, with the ions free and the cell held: 8.16 along a, 7.38 along b and 6.77 along c, with a mean of 7.44. Of the 4.43 that the ions add to the mean, 0.72 comes from the vibration at 140 cm⁻¹ (kinetic energy 57% Cu and 36% O), 0.54 from that at 157 cm⁻¹ (82% Cu and 15% O) and 0.46 from that at 77 cm⁻¹ (92% Cu). The polar vibrations' mean frequency, weighted by what each adds and taken over inverse squares, is 153 cm⁻¹.", "Optical vibrations at Γ, without the longitudinal shift, run from 73 to 1183 cm⁻¹, and number 69. The lowest one's kinetic energy is 96% Cu, and the highest one's 58% O and 42% S. With the field that a long polar wave brings, the highest frequency in any direction is 1287 cm⁻¹.", "For comparison, the crystal was relaxed again and calculated wholly in PBEsol, with a U of 7 eV on Cu. Its volume there is 0.3% larger. That gives a mean electronic permittivity of 3.76 and a static one of 8.64, with the lowest vibration at 63 cm⁻¹."]}, "run_times": {"this_calculation": ["Our DFT code, r²SCAN+U finite-difference Γ-point phonons with their ground state (24 atoms, 60 k-points, spin-polarised): 20 min on 16 vCPUs (AMD EPYC).", "Our DFT code, r²SCAN+U single point with Berry-phase polarisation, 22 runs (24 atoms, 120 k-points, spin-polarised): 77 s to 4.2 min each on 16 vCPUs, summing to 50 min.", "Our DFT code, HSE06 single point (24 atoms, 24 k-points, spin-polarised): 2.4 min on 16 vCPUs (AMD EPYC).", "Our DFT code, HSE06 DFPT permittivity and Born charges with their ground state (24 atoms, 24 k-points, spin-polarised): 9.6 min on 32 vCPUs (Intel Xeon).", "Our DFT code, PBEsol+U single point, 4 runs (24 atoms, spin-polarised): from 11 s (24 k-points, light settings) to 60 s (36 k-points) on 4 vCPUs (Intel Xeon), summing to 2.0 min.", "Our DFT code, PBEsol+U single point (24 atoms, 144 k-points, spin-polarised): 22 s on 16 vCPUs (AMD EPYC).", "Our DFT code, PBEsol+U search for the lowest filling of the orbitals, 2 runs (24 atoms, 12 k-points, spin-polarised, light settings): 7 to 56 s each on 4 vCPUs (Intel Xeon).", "Our DFT code, PBEsol+U relaxation (24 atoms, 36 k-points, spin-polarised, 8 steps): 47 s on 16 vCPUs (AMD EPYC).", "Our DFT code, PBEsol+U single point with band energies, 3 runs (24 atoms, 144 k-points, spin-polarised): from 16 s (bands at 10 k-points) to 25 s (bands at 96 k-points) on 16 vCPUs (AMD EPYC), summing to 60 s.", "Our DFT code, PBEsol+U DFPT Γ-point phonons, permittivity and Born charges with their ground state (24 atoms, 60 k-points, 240-point k-mesh for the field's response in a reduced basis, spin-polarised): 27 min on 16 vCPUs (AMD EPYC).", "Together these used 32 vCPU-hours."]}}